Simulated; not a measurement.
{"formula": "MnS", "space_group": "Fm-3m", "property": "relaxed structure and ground state", "method": {"name": "r²SCAN+D3", "program": "dft", "in_general": "The crystal is relaxed with density functional theory in a plane-wave PAW code, using r²SCAN+D3, with spin. That is r²SCAN, a meta-GGA functional, with the D3(BJ) correction for dispersion forces. DFT starts from a learned potential's guess (PET-MAD or PET-OMat) where that lies near the starting structure, and from the starting structure too where the guess goes far. A few collinear magnetic orders are tried wherever a moment survives, and the relaxation keeps the starting symmetry unless such an order lowers it. All this is at 0 K, for perfectly ordered crystals, without zero-point energy, spin–orbit coupling or a Hubbard U. D3 adds an attraction between pairs of atoms, whose strength goes by their elements and their numbers of neighbours. It is used with Becke–Johnson damping and without its three-body term. D4 has one, but its pair terms differ too, since they depend on charges and have other fitted numbers. In the binding between layers, chains or molecules, that difference outweighed the triples in about half of 38 crystals that we compared. For some elements the pairs' strength can change abruptly with the number of neighbours, which put steps of up to 75 meV per atom in the energies of their measured crystals as we scaled the cells. Such steps turned up with Cr, Mn, Fe, Co, Ni, Ge, Mo, Tc, Ru, Pd, In, Sn, W, Re, Tl and Pb, though seldom with some of them."}, "notes": ["The dispersion term of r²SCAN+D3 can change abruptly with an atom's number of neighbours. As we scaled measured crystals' cells, this put steps of up to 75 meV per atom in the energies of some with Mn. We didn't check this crystal or its elements' references for such a step. One could make its cell and energy wrong."], "caution": "Some of these results are doubtful; see the notes after them.", "structure": {"cell": {"a": 5.13}, "sites": [["Mn", "4a", 0, 0, 0], ["S", "4b", 0.5, 0.5, 0.5]], "relaxed_in": "r²SCAN+D3", "starting_structure": "a measured one from the Crystallography Open Database", "before_relaxation": {"space_group": "Fm-3m", "cell": {"a": 5.224}, "sites": [["Mn", "4a", 0, 0, 0], ["S", "4b", 0.5, 0.5, 0.5]]}}, "values": {"volume_Å3_per_atom": 16.87, "density_g_per_cm3": 4.28, "formation_energy_eV_per_atom": -1.156, "band_gap_eV": 1.62, "least_direct_gap_eV": 2.07, "magnetic_order": "antiferromagnetic", "net_spin_moment_μB_per_formula_unit": 0.0, "largest_atomic_spin_moment_μB": 4.27}, "measured": ["Measured at an unlisted temperature: a = 5.224 Å (Wyckoff, Crystal Structures, volume 1, 1963; COD 9008675). The relaxed volume is 5.3% smaller."], "notes_on_the_results": {"notes": ["Relaxed MnS: space group Fm-3m, 2 atoms in the primitive cell, 16.87 Å³ per atom, 4.28 g/cm³", "Neighbours: Mn has 6 S at 2.56 Å [MnS₆ octahedron]. S has 6 Mn at 2.56 Å. The shortest Mn–Mn distance is 3.63 Å.", "DFT ends in this structure both from the starting structure and from a learned potential's guess.", "Formation energy: −1.156 eV per atom, from antiferromagnetic δ-Mn (space group Im-3m, not its usual form) and orthorhombic S₈ (space group Fddd).", "D3's coefficients for Mn aren't steady in this crystal. As its lengths go from 85% to 102%, their change moves D3's energy by 101 meV per atom, by the program s-dftd3. In our tests of HSE06+D3, crystals in which it moved by over 8 meV per atom typically came out 2% larger in volume than in r²SCAN+rVV10, and others 3% smaller. So this cell and its energy may be false.", "Magnetism: antiferromagnetic, with no net moment. Spins are opposed in half of the Mn–Mn pairs at 3.63 Å and in all at 5.13 Å. The spins form alternating (111) layers, 3.0 Å apart. The pairs that S bridges at over 140° are Mn–S–Mn at 5.13 Å (180°), all opposed. The moments within atomic spheres, whose radii are about 0.4 of each atom's shortest bond and so grow with it, are Mn ±4.27 μB.", "This is the lowest state found from five collinear starts. On the structure relaxed from parallel spins, rougher runs with fewer k-points give the states these energies in meV per Mn, by the share of Mn–Mn pairs that are opposed: this order (half at 3.66 Å and all at 5.18 Å), −120; 1/4 at 3.66 Å and half at 5.18 Å, −78; 2/3 at 3.66 Å and 1/3 at 5.18 Å, −73; 2/3 at 3.66 Å and none at 5.18 Å, −33; parallel, 0. With each relaxed and with the full k-points, this state lies 128 meV per Mn below parallel spins. In the list, the state at 0 is a metal.", "This order strains the crystal by up to 0.4%, which is averaged out in the structure above.", "Band gap (r²SCAN+D3): 1.62 eV, indirect. The least direct gap is 2.07 eV. That is in the zone of the magnetic cell, which is twice as large as the crystal's primitive cell and folds its bands."], "on_the_method": {"caveats": ["D3's coefficients for Mn aren't steady in this crystal. As its lengths go from 85% to 102%, their change moves D3's energy by 101 meV per atom, by the program s-dftd3. In our tests of HSE06+D3, crystals in which it moved by over 8 meV per atom typically came out 2% larger in volume than in r²SCAN+rVV10, and others 3% smaller. So this cell and its energy may be false.", "D3's coefficients change steeply with this crystal's size, which may have given it a false cell, energy, modulus or magnetic order."]}}, "run_times": {"this_calculation": ["r²SCAN+D3 single point, 9 runs (spin-polarised): from 3 s (2 atoms, 7×7×7 k-mesh) to 19 s (4 atoms, 864 k-points, light settings) on 4 vCPUs, summing to 92 s.", "r²SCAN+D3 relaxation, 4 runs (spin-polarised): from 6 s (2 atoms, 1,024 k-points, 3 steps) to 21 s (2 atoms, 14×14×14 k-mesh, 7 steps) on 4 vCPUs (AMD EPYC), summing to 59 s.", "r²SCAN+D3 single point with band energies, 2 runs (4 atoms, 500 k-points, spin-polarised): 5 s (bands at 8 k-points) and 7 s (bands at 99 k-points) on 4 vCPUs (AMD EPYC).", "s-dftd3, D3 dispersion energies at several volumes (2 atoms): 1 s on 4 vCPUs (AMD EPYC).", "Together these used 11 vCPU-minutes."]}}